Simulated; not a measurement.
{"formula": "La2Ni2Al3", "space_group": "C2/m", "property": "orbital make-up of the electronic states", "method": {"name": "r²SCAN, with Löwdin's projections of the states", "program": "our DFT code", "known_error": "In our tests on 61 crystals, our DFT code and VASP agreed within 0.05 eV on a centre and 1 point on a share nine times in ten, but another choice of orbitals often changes a share by 10 to 60% of itself, and typically moves a centre by 0.1 eV, or by 0.3 for an early metal's d and 0.7 for a metal's p."}, "notes": ["Our DFT code projects the states on free atoms' orbitals, made orthogonal by Löwdin's method, and our own script averages over energy, so counts and shares are approximate.", "A shell's centre is the mean energy of the middle 80% of its filled states, over all its element's atoms, and its marks are the means around their 10% and 90% points. Its count includes its share of the bonds, so a formally empty shell has one too.", "Energies are from the Fermi level, and states are counted down to −12 eV, or −17 for La 5d and Al 3p. A shell may have gaps between its marks, so its centre is a mean and needn't be a level. Weight in a distant band can pull a mark far out, and the centre too.", "Densities of states are of both spins, and are converged to about 5%, except beside narrow peaks and in dips. Those at the Fermi level are averaged over about 0.1 eV, so beside a steep edge they take in its tail.", "The rest of the states lies in shells that aren't named, such as most elements' outer s, or in no orbital, as between the atoms. Most metals' empty p shells aren't projected on, so their neighbours' counts and shares take in part of that weight.", "The d shell of La is wide enough to take in part of the neighbours' states, so its weight in the filled states and at the Fermi level can be too high.", "The f shell of La is empty in the free atom, so its count is mixed in from other states, and its weight in the filled states and at the Fermi level depends much on the projection."], "values": {"filled_shells": {"La 5d": {"electrons_per_atom": 2.3, "centre_eV": -1.91, "lower_mark_eV": -5.4, "upper_mark_eV": -0.3}, "La 4f": {"electrons_per_atom": 0.2, "centre_eV": -1.42, "lower_mark_eV": -3.6, "upper_mark_eV": -0.2}, "Ni 3d": {"electrons_per_atom": 8.9, "centre_eV": -1.98, "lower_mark_eV": -3.0, "upper_mark_eV": -1.1}, "Al 3p": {"electrons_per_atom": 2.3, "centre_eV": -2.82, "lower_mark_eV": -6.5, "upper_mark_eV": -0.5}}, "states_at_the_fermi_level_per_eV_per_atom": 0.69, "mean_states_per_eV_per_atom_in_ranges_from_the_fermi_level": {"−1.5 to 0 eV": 0.78, "−0.3 to 0 eV": 0.66, "0 to 0.3 eV": 0.69, "0 to 1.5 eV": 0.63}, "shares_at_the_fermi_level_percent": {"La 5d": 42, "Al 3p": 24, "Ni 3d": 18, "La 4f": 4, "the rest": 11}, "states_at_the_fermi_level_per_eV_per_atom_of_its_element": {"La 5d": 1.01, "La 4f": 0.1, "Ni 3d": 0.43, "Al 3p": 0.39}}, "structure": {"cell": {"a": 11.015, "b": 4.095, "c": 7.171, "beta": 121.07}, "sites": [["La", "4i", 0.3655, 0, 0.2253], ["Ni", "4i", 0.3704, 0, 0.7935], ["Al", "2a", 0, 0, 0], ["Al", "4i", 0.1561, 0, 0.4333]], "relaxed_in": "r²SCAN", "starting_structure": "a calculated one from the Alexandria database"}, "ground_state": {"method": "r²SCAN", "program": "our DFT code", "energy_above_hull_meV_per_atom": 41, "magnetic_order": "none"}, "notes_on_the_results": {"notes": ["Within 1.5 eV of the Fermi level the density of states, per eV and atom and averaged over about 0.1 eV, is highest (1.18) at the lower end of that range. Within 1.5 eV of the Fermi level it is lowest (0.47) at +1.15 eV."]}, "run_times": {"this_property": ["Our DFT code, r²SCAN single point with density of states (7 atoms, 10×10×10 k-mesh, 19×19×19 k-mesh for the density of states): 65 s on 16 vCPUs (AMD EPYC)."]}}